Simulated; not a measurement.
{"formula": "Na2RhH5", "space_group": "Pnma", "property": "refractive index and optical absorption", "method": {"name": "r²SCAN by independent particles, moved to HSE06's gap, without excitons, local fields, phonons or spin–orbit coupling", "program": "dft", "known_error": "In our tests on 54 crystals with direct gaps over 1.2 eV, it missed the refractive index measured below the gap by 3% on average, while Abbe numbers were about a quarter too high, and absorption near the edge was often only half the measured."}, "notes": ["If this gap lies between the filled and the empty d levels of Rh, excitations within that shell can absorb light far below it.", "The onsets share the error of HSE06's gap. In our tests on 13 compounds of Ru, Rh or Os without moments, to which it gave under 2.3 eV, HSE06's gap was always wider than the measured one, by 0.35 eV on average.", "Coordinates of k are in the reciprocal axes of the conventional cell.", "The remaining notes are on the crystal's structure and ground state.", "The gap in r²SCAN is typically 20 to 30% too narrow, by our tests."], "caution": "Some of these results are doubtful; see the notes after them.", "values": {"refractive_index_at_long_wavelengths": 2.02, "electronic_permittivity": 4.07, "refractive_index_at_589_nm": 2.1, "refractive_index_at_589_nm_by_polarisation": {"along a": 2.11, "along b": 2.12, "along c": 2.05}, "birefringence_at_long_wavelengths": 0.05, "birefringence_at_589_nm": 0.067, "abbe_number": 18, "onset_of_direct_absorption_at_1_per_μm_eV": 4.14, "onset_above_band_gap_eV": 0.18, "onset_of_direct_absorption_at_10_per_μm_eV": 4.23, "direct_absorption_at_589_nm_per_μm": 0, "efficiency_of_an_ideal_solar_cell_0.5_μm_thick_by_direct_absorption_percent": 0.0}, "structure": {"cell": {"a": 6.522, "b": 4.945, "c": 10.03}, "sites": [["Na", "4c", 0.0177, 0.25, 0.2109], ["Na", "4c", 0.3336, 0.25, 0.9191], ["Rh", "4c", 0.3347, 0.25, 0.5584], ["H", "4a", 0, 0, 0], ["H", "4c", 0.2004, 0.25, 0.4133], ["H", "4c", 0.456, 0.25, 0.6997], ["H", "8d", 0.1834, 0.0284, 0.6192]], "relaxed_in": "r²SCAN", "starting_structure": "a calculated one from the Alexandria database"}, "ground_state": {"method": "r²SCAN", "program": "dft", "energy_above_hull_meV_per_atom": 3, "magnetic_order": "none"}, "notes_on_the_results": {"notes": ["Every transition is moved up by 1.13 eV, which makes the least direct gap 4.09 eV, as in HSE06. The band gap in HSE06 is 3.97 eV, and without phonons nothing is absorbed between the two.", "The transition across r²SCAN's least direct gap, at a point near k = (0.3, 0.33, 0), is forbidden or nearly so: its Kane energy 2|p|²/m is under 0.01 eV. The first transition at that point whose mean Kane energy is 1 eV or more lies 1.01 eV higher.", "The polarisations' onsets lie close together: their spread, from where one reaches 1 per μm to where all do, is 0.02 eV.", "Up to 11 eV, the mean ε₂, smoothed by 0.1 eV, has peaks of 7.9 at 5.8 eV and 3.1 at 9.8 eV.", "Spin–orbit coupling, which is left out, narrows the band gap by 0.09 eV, and may move the onsets by as much."]}, "run_times": {"this_property": ["HSE06 single point with band energies (32 atoms, 32 k-points, bands at 3 k-points): 36 s on 16 vCPUs (Intel Xeon).", "r²SCAN single point with independent-particle optics (32 atoms, 48 k-points, 24-point k-mesh for the optics, 179 bands, k·p interpolation between the k-points): 2.2 min on 4 vCPUs (Intel Xeon).", "r²SCAN single point with independent-particle optics (32 atoms, 48 k-points, 1 k-point for the optics, 66 empty bands): 25 s on 4 vCPUs (Intel Xeon).", "Together these used 20 vCPU-minutes."]}}